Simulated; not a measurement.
{"formula": "NiIrSbO6", "space_group": "P4_2nm", "property": "relaxed structure and formation energy", "method": {"name": "r²SCAN+U (U = 2.4 eV on Ni)", "program": "The DFT code, and the DFT code for spin–orbit coupling, in r²SCAN's locally collinear form", "known_error": "On oxides and halides with a U in our tests, it missed measured formation enthalpies by 0.03 eV per atom and volumes by 1% on average. Its competing phases and elements may have used one too. Put on one zero, their energies agreed within 0.13 meV per atom in nine of ten, but about one magnetic run in fifty ended in another state."}, "notes": ["A learned potential took the relaxation's first steps, and DFT finished it. No distortion of lower symmetry was looked for, except any that an order of spins or orbitals brings, so the crystal may be unstable against one.", "The values with spin–orbit coupling rest on a further run, with no atom moved and the spins started along c. All the others leave it out.", "The hull is built from a list of measured and predicted phases of these elements, in the same method. Most of those were relaxed by a learned potential and then loosely by DFT, which in a few left the potential's cell as it was.", "The energies of the metals with a U, and of O₂, F₂ and Cl₂, each have a shift that is fitted to measured formation enthalpies.", "A label such as O1 counts that element's sites, in the structure's order.", "Our list of phases has no other structure of this formula, so none was compared.", "Its gap is called direct or indirect in the zone of the magnetic cell, which is twice as large as the crystal's primitive cell and folds its bands.", "The magnetic orders were compared without spin–orbit coupling, which is strong on Ir, and can change which is lowest.", "r²SCAN+U can choose the wrong magnetic order, or give one to a crystal that really has none."], "caution": "Some of these results are doubtful; see the notes after them.", "values": {"formation_energy_eV_per_atom": -1.302, "energy_above_hull_meV_per_atom": 34, "band_gap_eV": 0.64, "gap_is_direct": false, "least_direct_gap_eV": 0.71, "density_g_per_cm3": 7.97, "volume_Å3_per_atom": 10.85, "magnetic_order": "antiferromagnetic", "kind_of_order_is_decided_in_this_method": true, "net_moment_μB_per_formula_unit": 0.0, "formation_energy_with_spin_orbit_eV_per_atom": -1.309, "band_gap_with_spin_orbit_eV": 0.58, "dimensions_of_bonding": 3, "is_polar": true, "nearest_neighbours_Å": {"Ir–O": 1.93, "Sb–O": 1.98, "Ni–O": 2.0}, "neighbours": {"Ni": "6 O (2 at 2.00, 2 at 2.02 and 2 at 2.04 Å) [NiO₆ octahedron, angles 76 to 102°]", "Ir": "6 O (2 at 1.93, 2 at 1.96 and 2 at 1.99 Å) [IrO₆ octahedron, angles 78 to 102°]", "Sb": "6 O (2 at 1.98, 2 at 2.00 and 2 at 2.01 Å) [SbO₆ octahedron, angles 76 to 102°]", "O1": "1 Ir at 1.96 Å, 1 Ni at 2.00 Å and 1 Sb at 2.01 Å", "O2": "1 Sb at 1.98 Å, 1 Ir at 1.99 Å and 1 Ni at 2.02 Å", "O3": "1 Ir at 1.93 Å, 1 Sb at 2.00 Å and 1 Ni at 2.04 Å"}, "shortest_distances_of_other_pairs_Å": {"Ni–Sb": 3.09, "Ir–Sb": 3.11, "Ni–Ir": 3.13}, "lowest_mixture_of_other_formulas": [{"formula": "NiIr2O6", "space_group": "P4_2/mnm", "share_of_atoms": 0.5, "formation_energy_eV_per_atom": -1.053, "structure_is_by_analogy": true}, {"formula": "NiSb2O6", "space_group": "P4_2/mnm", "share_of_atoms": 0.5, "formation_energy_eV_per_atom": -1.619, "structure_is_from": "the Materials Project"}], "energy_above_that_mixture_meV_per_atom": 34}, "structure": {"cell": {"a": 4.574, "c": 9.334}, "sites": [["Ni", "2a", 0, 0, 0], ["Ir", "2a", 0, 0, 0.3356], ["Sb", "2a", 0, 0, 0.6685], ["O", "4c", 0.1909, 0.1909, 0.4981], ["O", "4c", 0.1934, 0.1934, 0.1701], ["O", "4c", 0.2015, 0.2015, 0.8314]], "relaxed_in": "r²SCAN+U (U = 2.4 eV on Ni)", "before_relaxation": {"source": "a calculated one from the Alexandria database", "space_group": "P4_2nm", "cell": {"a": 4.638, "c": 9.44}, "sites": [["Ni", "2a", 0, 0, 0], ["Ir", "2a", 0, 0, 0.3348], ["Sb", "2a", 0, 0, 0.6684], ["O", "4c", 0.1906, 0.1906, 0.4971], ["O", "4c", 0.1922, 0.1922, 0.1704], ["O", "4c", 0.2015, 0.2015, 0.8328]]}}, "notes_on_the_results": {"notes": ["Through its 6 O, Ni shares edges with 1 Ir and 1 Sb, and corners with 4 Ir and 4 Sb. Through its 6 O, Ir shares edges with 1 Ni and 1 Sb, and corners with 4 Ni and 4 Sb. Through its 6 O, Sb shares edges with 1 Ni and 1 Ir, and corners with 4 Ni and 4 Ir.", "The formation energy is relative to Ni's fitted energy, fcc Ir, rhombohedral Sb and O₂'s fitted energy.", "The relaxed crystal is itself among the listed phases, one from Alexandria.", "Occupations of the d shells' natural orbitals, out of 1 for each spin, with U = 2.4 eV on Ni: Ni, majority 1.00 × 2, 0.99, 0.98 × 2 and minority 0.99 × 2, 0.98, 0.16, 0.15.", "The crystal has moments on Ir, which has no U, and in our tests on such compounds the gap in r²SCAN+U was typically a third of HSE06's.", "That build's U acts on slightly different orbitals, and its runs started from the ground state's moments, but not from its filling of the orbitals. The two runs' gaps are 0.60 eV with the coupling and 0.66 eV without it, and the gap that is given adds that change to the ground state's own.", "With spin–orbit coupling, Ir's spin density can point many ways within each atom, and r²SCAN has no unique form for that. The run with it takes the locally collinear form, which follows the spin's direction at each point. The gap and Ir's spin can depend strongly on that choice, and on the code. The projected form, which is the DFT code's default and takes only the spin along one axis, tends to give narrower gaps, and the multicollinear form wider ones. None is known to be the most accurate. We haven't tested this form's energies or densities of states against another code."]}, "run_times": {"relaxation_and_ground_state": ["The learned potential PET-OMat, first guess at the structure, which DFT may not use (18 atoms): 13 s on 4 vCPUs (Intel Xeon).", "r²SCAN+U single point, 13 runs (18 atoms): from 14 s (100 k-points, light settings) to 2.7 min (256 k-points, spin-polarised) on 4 vCPUs, summing to 8.7 min.", "r²SCAN+U single point, 10 runs (spin-polarised): from 14 s (36 atoms, 75 k-points, light settings) to 42 s (36 atoms, 100 k-points) on 16 vCPUs (AMD EPYC), summing to 4.2 min.", "r²SCAN+U search for the lowest filling of the orbitals (18 atoms, 16 k-points, spin-polarised, light settings): 56 s on 4 vCPUs (Intel Xeon 6975P-C).", "r²SCAN+U relaxation (18 atoms, 100 k-points, spin-polarised, 6 steps): 59 s on 4 vCPUs (Intel Xeon 6975P-C).", "r²SCAN+U relaxation, 3 runs (spin-polarised): from 25 s (18 atoms, 100 k-points, 6 steps) to 47 s (36 atoms, 75 k-points, 7 steps) on 16 vCPUs (AMD EPYC), summing to 1.7 min.", "r²SCAN+U single point with band energies, 2 runs (36 atoms, 100 k-points, spin-polarised): 61 s (bands at 11 k-points) and 73 s (bands at 39 k-points) on 16 vCPUs (AMD EPYC).", "r²SCAN+U single point with band energies (36 atoms, 32 k-points, bands at 10 k-points, spin-polarised): 25 s on 16 vCPUs (Intel Xeon).", "r²SCAN+U+SOC single point with band energies (36 atoms, 32 k-points, bands at 10 k-points, with a search for the band edges over many further k-points): 92 s on 16 vCPUs (Intel Xeon).", "Together these used 3.4 vCPU-hours."]}}